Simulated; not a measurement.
{"formula": "Eu9MgB20O41S2", "space_group": "P6_3/m", "property": "relaxed structure and ground state", "method": {"name": "revPBE+D3", "program": "dft", "in_general": "The crystal is relaxed with density functional theory in a plane-wave PAW code, using revPBE+D3, with spin. That is revPBE, a GGA functional, with the D3(BJ) correction for dispersion forces. DFT starts from a learned potential's guess (PET-MAD or PET-OMat) where that lies near the starting structure, and from the starting structure too where the guess goes far. A few collinear magnetic orders are tried wherever a moment survives, and the relaxation keeps the starting symmetry unless such an order lowers it. All this is at 0 K, for perfectly ordered crystals, without zero-point energy, spin–orbit coupling or a Hubbard U.", "caveats": ["The ground state's runs didn't search the filling of the open d or f shell, so a state of lower energy, perhaps with a gap, may have been missed."]}, "notes": ["Eu's 4f electrons are in the valence. Functionals often place such levels poorly, and we haven't tested revPBE+D3 on them."], "caution": "Some of these results are doubtful; see the notes after them.", "values": {"volume_Å3_per_atom": 10.25, "density_g_per_cm3": 5.17, "formation_energy_eV_per_atom": -2.607, "band_gap_eV": 0.0, "magnetic_order": "ferromagnetic", "net_spin_moment_μB_per_formula_unit": 57.0, "largest_atomic_spin_moment_μB": 6.34}, "structure": {"cell": {"a": 8.296, "c": 25.109}, "sites": [["Eu", "6h", 0.0847, 0.3168, 0.25], ["Eu", "12i", 0.108, 0.7674, 0.6015], ["Mg", "2b", 0, 0, 0], ["B", "4f", "1/3", "2/3", 0.5281], ["B", "12i", 0.1368, 0.5008, 0.7001], ["B", "12i", 0.1337, 0.7268, 0.0398], ["B", "12i", 0.1453, 0.6288, 0.135], ["O", "4f", "1/3", "2/3", 0.5857], ["O", "6h", 0.4177, 0.3907, 0.25], ["O", "12i", 0.0272, 0.3958, 0.655], ["O", "12i", 0.0784, 0.8525, 0.0534], ["O", "12i", 0.1172, 0.5937, 0.0761], ["O", "12i", 0.1782, 0.6959, 0.6967], ["O", "12i", 0.1851, 0.4812, 0.1531], ["O", "12i", 0.2002, 0.7282, 0.5109], ["S", "4e", 0, 0, 0.1833]], "relaxed_in": "revPBE+D3", "starting_structure": "a measured one from the Crystallography Open Database", "before_relaxation": {"space_group": "P6_3/m", "cell": {"a": 8.271, "c": 24.919}, "sites": [["Eu", "6h", 0.0898, 0.3155, 0.25], ["Eu", "12i", 0.1081, 0.7729, 0.6038], ["Mg", "2b", 0, 0, 0], ["B", "4f", "1/3", "2/3", 0.5313], ["B", "12i", 0.1357, 0.5019, 0.6999], ["B", "12i", 0.1386, 0.7328, 0.0377], ["B", "12i", 0.1447, 0.628, 0.1318], ["O", "4f", "1/3", "2/3", 0.5886], ["O", "6h", 0.4254, 0.3911, 0.25], ["O", "12i", 0.0259, 0.3968, 0.6538], ["O", "12i", 0.0858, 0.8592, 0.0527], ["O", "12i", 0.1127, 0.5926, 0.0728], ["O", "12i", 0.1796, 0.6971, 0.6939], ["O", "12i", 0.1845, 0.4806, 0.1484], ["O", "12i", 0.2042, 0.734, 0.5132], ["S", "4e", 0, 0, 0.1711]]}}, "measured": ["The calculation began from the structure of COD 4127432 (Chi et al., Journal of the American Chemical Society, 2019, doi:10.1021/jacs.9b04627)."], "notes_on_the_results": {"notes": ["Relaxed Eu₉MgB₂₀O₄₁S₂: space group P6_3/m, 146 atoms in the primitive cell, 10.25 Å³ per atom, 5.17 g/cm³", "Neighbours: Eu1 has 6 O at 2.51 to 2.78 Å and 2 S at 2.89 Å [3 more O at 3.38 to 3.44 Å]. Eu2 has 8 O at 2.39 to 2.70 Å and 1 S at 3.24 Å [2 more O at 3.11 to 3.27 Å]. Mg has 6 O at 2.13 Å [MgO₆ octahedron, angles 84 to 96°]. B1, B2 and B4 have 4 O at 1.43 to 1.50 Å. B3 has 3 O (2 at 1.38 and 1 at 1.39 Å). O1 has 1 B at 1.45 Å and 3 Eu at 2.43 Å. O2, O6 and O7 have 2 B at 1.47 to 1.50 Å (112 to 126° apart) and 2 Eu at 2.51 to 2.78 Å. O3 and O8 have 2 B at 1.39 to 1.49 Å (128 to 130° apart) and 1 Eu at 2.39 to 2.47 Å. O4 has 1 B at 1.38 Å, 1 Mg at 2.13 Å and 2 Eu at 2.46 and 2.56 Å. O5 has 2 B at 1.38 and 1.50 Å (123° apart) and 1 Eu at 2.70 Å. S has 6 Eu (3 at 2.89 and 3 at 3.24 Å). The shortest Eu–B distance is 3.00 Å, Eu–Mg 3.57 Å and Eu–Eu 3.98 Å.", "DFT ends in this structure both from the starting structure and from a learned potential's guess.", "Formation energy: −2.607 eV per atom, from bcc Eu (space group Im-3m, antiferromagnetic in revPBE+D3), hcp Mg (space group P6_3/mmc), α-rhombohedral B (space group R-3m), O₂ molecules and orthorhombic S₈ (space group Fddd).", "A moment of about 6 μB marks Eu as trivalent, or nearly so. The real trivalent ion has no moment in its ground state, since its orbital moment, which is left out here, cancels its spin. Functionals also tend to put its one empty majority-spin 4f level too low, which can make a gap far too narrow.", "Magnetism: undecided, since a doubled cell would be over our limit of 160 atoms, and so no order that alternates from cell to cell was tried. The results here are for the lowest order that was found without doubling the cell, which is ferromagnetic, with a net moment of 57.00 μB per formula unit (μ₀M = 0.888 T). There too, the lowest states are too close to rank with confidence. The pairs that S bridges at over 140° are Eu–S–Eu at 6.02 Å (158°). The moments within atomic spheres, whose radii are about 0.4 of each atom's shortest bond and so grow with it, are Eu1 6.34, Eu2 6.19, O1 −0.04, S −0.20 μB.", "This is the lowest state found from 77 collinear starts. On the structure relaxed from parallel spins, rougher runs with fewer k-points give the states these energies in meV per Eu, by the share of pairs that are opposed: parallel, 0; none of Eu1–Eu2 at 3.98 Å, none of Eu1–Eu1 at 4.08 Å, all of Eu2–Eu2 at 5.68 Å and none of bridged Eu1–Eu2 at 6.02 Å, +0.4; 1/4 of Eu1–Eu2 at 3.98 Å, none of Eu1–Eu1 at 4.08 Å, half of Eu2–Eu2 at 5.68 Å and 1/4 of bridged Eu1–Eu2 at 6.02 Å, +2.8; all of Eu1–Eu2 at 3.98 Å, none of Eu1–Eu1 at 4.08 Å, none of Eu2–Eu2 at 5.68 Å and all of bridged Eu1–Eu2 at 6.02 Å, +10.4. With the full k-points, and relaxed only where that promised a gain, the best other state lies 0.4 meV per Eu higher. The list leaves out further states, from +4.5 up.", "Band gap (revPBE+D3): none, or under 0.05 eV. Its Fermi level lies about 0.1 eV below a gap of about 3.0 eV, with 12 holes between them for every 146 atoms. The density of states at the Fermi level, averaged over about 0.1 eV, is 0.95 per eV per atom. Its spin polarisation is 100%, in favour of the majority spin. It is a half-metal: the minority spin has a gap of 4.37 eV, with the Fermi level 0.71 eV above the gap's lower edge."], "on_the_method": {"caveats": ["A moment of about 6 μB marks Eu as trivalent, or nearly so. The real trivalent ion has no moment in its ground state, since its orbital moment, which is left out here, cancels its spin. Functionals also tend to put its one empty majority-spin 4f level too low, which can make a gap far too narrow."]}}, "run_times": {"this_calculation": ["The learned potential PET-OMat, first guess at the structure, which DFT may not use (146 atoms): 31 s on 4 vCPUs (AMD EPYC).", "revPBE+D3 single point, 82 runs (146 atoms, spin-polarised): from 61 s (9 k-points) to 13 min (32 k-points, light settings) on 16 vCPUs, summing to 7.0 h.", "revPBE+D3 relaxation, 2 runs (146 atoms, spin-polarised): 3.7 min (32 k-points, 7 steps) and 6.6 min (50 k-points, 6 steps) on 16 vCPUs.", "revPBE+D3 single point with band energies, 2 runs (146 atoms, 72 k-points, spin-polarised): 6.3 min (bands at 48 k-points) and 8.6 min (bands at 28 k-points) on 16 vCPUs (AMD EPYC).", "s-dftd3, D3 dispersion energies at several volumes (146 atoms): 2 s on 4 vCPUs (AMD EPYC).", "Together these used 119 vCPU-hours."]}}